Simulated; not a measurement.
{"material": "amorphous B₃₄Y₃₀Si₁₉Al₁₇ oxynitride with 5% N", "nominal_atomic_percent": {"Al": 6.65, "B": 13.3, "N": 3.04, "O": 57.83, "Si": 7.43, "Y": 11.74}, "how_its_cells_were_made": "The learned potential PET-MAD-S 1.6 cooled 6 melts of about 100 atoms (starting temperature 3500 to 4300 K) at 97 to 120 K/ps, with its pressure corrected to DFT's, to 45% of their starting temperature, and then to 300 K in a few ps. VASP, in r²SCAN+rVV10 without spin, then relaxed each glass's atoms and volume at 0 K. Springs kept the hot anions from pairing. So fast a quench leaves more disorder than a real glass has, and the composition may really crystallise or unmix.", "cell": "Number 5 of 6. One cell's values scatter about the glass's.", "atoms_in_the_cell": {"Al": 7, "B": 13, "N": 3, "O": 56, "Si": 7, "Y": 11}, "structure": {"method": "A learned potential's quench, last relaxed in r²SCAN+rVV10 by our DFT code.", "cubic_cell_side_angstrom": 10.599, "positions_angstrom": {"Al": [[2.84, 3.33, 3.67], [2.03, 2.34, 7.15], [4.31, 2.25, 1.37], [9.59, 4.73, 0.46], [5.02, 2.82, 5.79], [7.75, 2.14, 3.74], [0.85, 7.25, 7.29]], "B": [[10.02, 5.68, 5.45], [6.37, 4.23, 7.29], [0.67, 10.52, 0.95], [2.81, 6.62, 8.46], [2.82, 8.6, 5.99], [7.66, 10.15, 7.26], [6.61, 8.09, 6.23], [3.39, 10.52, 7.27], [6.81, 2.27, 8.57], [3.87, 6.66, 10.59], [9.31, 7.36, 3.66], [1.12, 1.53, 9.47], [4.73, 8.08, 4.33]], "N": [[10.39, 6.57, 4.29], [6.05, 2.86, 7.51], [5.07, 9.31, 3.62]], "O": [[9.67, 8.46, 2.9], [1.45, 8.53, 6.16], [5.53, 7.61, 5.48], [1.44, 7.02, 2.32], [10.58, 4.8, 2.06], [4.68, 6.78, 3.51], [7.84, 2.94, 2.22], [0.0, 9.65, 0.05], [7.84, 4.8, 0.38], [10.05, 8.21, 7.81], [5.6, 3.28, 0.92], [0.04, 0.97, 8.81], [1.94, 4.91, 3.93], [4.61, 1.01, 2.61], [7.62, 4.75, 7.47], [4.43, 3.74, 4.24], [7.56, 7.18, 6.5], [7.98, 7.19, 3.8], [2.22, 0.53, 6.95], [4.87, 1.12, 5.28], [9.99, 3.06, 0.12], [8.53, 0.38, 6.64], [6.7, 9.42, 6.58], [5.49, 4.89, 6.42], [6.26, 1.45, 9.55], [4.03, 0.94, 0.18], [1.75, 7.39, 8.86], [6.98, 0.55, 3.64], [7.77, 10.05, 8.65], [3.21, 3.26, 6.3], [8.16, 2.38, 8.71], [2.65, 6.33, 7.13], [5.41, 9.6, 9.92], [4.26, 0.55, 8.1], [3.66, 9.24, 6.84], [7.23, 7.64, 9.59], [10.31, 0.65, 1.78], [1.4, 1.06, 0.15], [7.66, 9.91, 0.59], [1.89, 2.48, 8.88], [6.96, 3.08, 5.0], [1.77, 9.8, 1.76], [10.54, 5.86, 6.7], [9.13, 4.7, 5.22], [10.1, 6.13, 10.15], [6.46, 5.24, 2.53], [3.26, 7.81, 0.37], [3.78, 6.18, 9.29], [0.35, 10.59, 4.88], [0.38, 2.24, 6.32], [3.24, 8.04, 4.81], [1.47, 2.21, 3.9], [6.03, 7.89, 1.59], [9.4, 2.06, 4.34], [2.89, 3.08, 1.92], [4.54, 5.88, 0.89]], "Si": [[6.91, 4.02, 1.44], [7.02, 9.17, 9.88], [4.95, 0.54, 9.52], [5.32, 0.36, 3.95], [0.27, 1.6, 4.79], [0.81, 5.77, 3.1], [5.45, 6.48, 2.09]], "Y": [[0.01, 10.2, 7.13], [7.49, 9.15, 2.64], [1.08, 8.89, 3.66], [8.63, 2.82, 6.59], [7.09, 5.48, 4.92], [9.02, 1.02, 10.34], [3.67, 5.53, 5.39], [0.88, 7.74, 0.26], [0.73, 2.57, 1.7], [8.61, 6.56, 8.42], [4.06, 9.56, 1.44]]}}, "density": {"method": "The volume that VASP's r²SCAN+rVV10 gave after the learned potential's quench.", "known_error": "It was 4% from the measured density (root mean square) in 45 oxide glasses and dense films.", "g_per_cm3": 3.41}, "thermal_conductivity": {"method": "Calculated by the harmonic theory of Allen and Feldman, in r²SCAN+rVV10 without spin, by our plane-wave PAW DFT code. That relaxed the cell's atoms again at its volume, to 0.003 eV/Å, and found its force constants by perturbation theory, at 500 eV and Γ. They were interpolated to 4×4×4 wavevectors, with the long-ranged forces of the Born charges. A mode's diffusivity sums its couplings to the others by the heat flux, and we gave that sum's delta function a Gaussian's standard deviation of 1.5 meV, which is four spacings of the lower half of the modes. The modes have Bose–Einstein statistics, and the structure is frozen at every temperature. Anharmonicity, the long free paths of sound waves, any electrons' heat and a film's interfaces are left out.", "known_error": "It usually reads low, and it failed its check on films. For about 55 bulk oxide glasses at room temperature, it gave a median 0.8 of the measured value, and 0.65 to 1.1 for eight in ten. About a quarter of those were measured as diffusivities, which we multiplied by our own heat capacities. For 19 oxide and nitride films the median was 0.8 too, but that range was 0.5 to 1.6, and it predicted the changes between one laboratory's films no better than assuming none. In–Zn and In–Ga–Zn oxides read 0.45 to 0.75, and no oxide of Hf or Zr could be checked. Other temperatures are nearly unchecked, and the cold values can be much lower still, as Si₃N₄'s was at 100 K.", "at_300_k_w_per_m_k": 0.745, "along_x_y_and_z_at_300_k_w_per_m_k": [0.781, 0.72, 0.734], "by_temperature_w_per_m_k": {"100 K": 0.394, "150 K": 0.533, "200 K": 0.628, "250 K": 0.696, "300 K": 0.745, "400 K": 0.811, "500 K": 0.851, "600 K": 0.876}}, "dielectric_response": {"method": "Perturbation theory in r²SCAN+rVV10 by our DFT code, on a shifted 2×2×2 mesh, with the ions' part from the harmonic modes at Γ. One soft mode can dominate that part in a cell.", "known_error": "These weren't themselves checked against measurements. In 356 oxide cells both constants were a median 2% above those of a method in VASP, whose static constant erred by about 25% against measured oxides. That one was 1.6 to 1.8 times too high for five of nine films with much La or Zr, and only 0.4 to 0.6 of the four highest measured constants, those of Nb₂O₅, SrTa₂O₆, LaLuO₃ and a bismuth borate.", "electronic_dielectric_constant": 2.91, "static_dielectric_constant": 8.52, "mean_born_charges_e": {"Al": 2.78, "B": 2.18, "N": -2.04, "O": -1.85, "Si": 3.19, "Y": 3.59}}, "run_times": ["r²SCAN+rVV10 relaxation, perturbation theory with a field and Allen–Feldman sums in our DFT code (97 atoms): 363 s on 16 vCPUs (AMD EPYC)."]}